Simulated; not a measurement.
{"formula": "TiOS", "space_group": "P2_1/m", "property": "refractive index and optical absorption", "method": {"name": "r²SCAN+rVV10 by independent particles, moved to HSE06's gap, without excitons, local fields, phonons or spin–orbit coupling", "program": "dft", "known_error": "In our tests on 54 crystals with direct gaps over 1.2 eV, it missed the refractive index measured below the gap by 3% on average, while Abbe numbers were about a quarter too high, and absorption near the edge was often only half the measured."}, "notes": ["Local fields would lower the index and the absorption most for light polarised perpendicular to its layers. In our tests on four layered semiconductors, that index less the one within the layers was 0.2 to 0.6 too high, so a large birefringence may be half the real one, and a small one many times too small or of the wrong sign.", "The onsets share the error of HSE06's gap. In our tests on 150 semiconductors to which it gave 1 to 4 eV, HSE06 missed the measured gap by 0.3 eV on average, and was up to about 1 eV too narrow in ionic ones."], "caution": "The crystal's structure or ground state is in some doubt; see the notes after the results.", "structure": {"cell": {"a": 5.49, "b": 3.214, "c": 5.987, "beta": 110.87}, "sites": [["Ti", "2e", 0.2351, 0.25, 0.0095], ["O", "2e", 0.8459, 0.25, 0.8512], ["S", "2e", 0.6808, 0.25, 0.2657]], "relaxed_in": "r²SCAN+rVV10", "starting_structure": "a calculated one from the Alexandria database"}, "values": {"refractive_index_at_long_wavelengths": 2.77, "electronic_permittivity": 7.75, "refractive_index_at_589_nm": 2.96, "refractive_index_at_589_nm_by_polarisation": {"along c": 2.59, "perpendicular to the bc plane": 2.86, "along b": 3.41}, "birefringence_at_long_wavelengths": 0.653, "birefringence_at_589_nm": 0.825, "abbe_number": null, "onset_of_direct_absorption_at_1_per_μm_eV": 1.59, "onset_above_band_gap_eV": 0.04, "onset_of_direct_absorption_at_10_per_μm_eV": 2.75, "direct_absorption_at_589_nm_per_μm": 8.5, "efficiency_of_an_ideal_solar_cell_0.5_μm_thick_by_direct_absorption_percent": 29.4}, "ground_state": {"method": "r²SCAN+rVV10", "program": "dft", "energy_above_hull_meV_per_atom": 101, "magnetic_order": "none"}, "notes_on_the_results": {"notes": ["Every transition is moved up by 0.67 eV, which makes the least direct gap 1.59 eV, as in HSE06. The band gap in HSE06 is 1.54 eV, and without phonons nothing is absorbed between the two.", "The transition across r²SCAN+rVV10's least direct gap, at Γ, is weak: its Kane energy 2|p|²/m is 0.69 eV, as a mean over polarisations. The first transition at that point whose mean Kane energy is 1 eV or more lies 1.72 eV higher.", "Some polarisation reaches 1 per μm at 1.59 eV, and at 2.72 eV all of them do, a spread of 1.13 eV. The first polarisation lies at 3° from a and the last nearly perpendicular to the ab plane, 89° apart.", "Up to 9 eV, the mean ε₂, smoothed by 0.1 eV, has peaks of 2.6 at 2.0 eV, 9.5 at 3.6 eV, 6.5 at 5.3 eV and 8.9 at 6.7 eV.", "Light of 589 nm lies above the direct gap, so the index there is the real part of a complex one, which we haven't tested and which can change fast with the wavelength. The mean index doesn't rise from 656 nm to 486, where it is 3.19 and 3.17, so it has no Abbe number.", "The mean indices, the absorption, its onsets and the efficiency are from n and k averaged over the three principal polarisations, whose permittivities are the eigenvalues of the complex tensor. The electronic permittivity is the mean of those eigenvalues in the static limit, and so needn't be the mean index squared. At 589 nm the three polarisations have indices of 2.60, 2.85 and 3.41, and coefficients 4πk/λ of 0.17, 11 and 15 per μm. The principal polarisations aren't all linear here, so their indices differ from those of linear ones, which give the birefringence. The onsets that are given for single polarisations are for linear ones, which needn't be these. Where the polarisations differ much, a real film or powder can be far from their mean, depending on its grains' size and orientation.", "Sunlight (AM1.5G) offers 27.5 mA/cm² above the band gap of 1.54 eV, of which a film 500 nm thick on a mirror, with no reflection at its front, absorbs 25.7. With only the radiative loss of a perfect absorber with that gap, a film's efficiency would be 29.4%.", "The remaining notes are on the crystal's structure and ground state.", "Another structure of this formula, one built by analogy with a form of HfOS, in space group P2_13, lies 20 meV per atom below the crystal.", "At its size, the gap in r²SCAN+rVV10 is typically 20 to 40% too narrow, by our tests, and can be under half the real one."]}, "run_times": {"this_property": ["HSE06 single point with band energies (6 atoms, 150 k-points, bands at 6 k-points): 11 s on 16 vCPUs (AMD EPYC).", "r²SCAN+rVV10 single point with independent-particle optics (6 atoms, 336 k-points, 168-point k-mesh for the optics, 55 bands, k·p interpolation between the k-points): 39 s on 4 vCPUs (AMD EPYC).", "r²SCAN+rVV10 single point with independent-particle optics (6 atoms, 336 k-points, 1 k-point for the optics, 19 empty bands): 20 s on 4 vCPUs (AMD EPYC).", "Together these used 6.9 vCPU-minutes."]}}